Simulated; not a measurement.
{"material": "amorphous Al₆₂B₃₈ oxynitride with 49% N", "family": "silicate glasses and oxynitrides", "design": {"base": "Al", "second": "B", "second_percent": 38, "third": null, "third_percent": 0, "fourth": null, "fourth_percent": 0, "nitrogen": 49}, "nominal_atomic_percent": {"Al": 28.12, "B": 17.23, "N": 26.78, "O": 27.87}, "method": "One cell of this glass, which learned potentials quenched from the melt and DFT then relaxed. One cell's values scatter about the glass's. Springs kept the hot anions from pairing. So fast a quench leaves more disorder than a real glass has, and the composition may really crystallise or unmix. VASP then calculated the cells in r²SCAN+rVV10 at one k-point, without spin. A cell counts as relaxed if no force is over 0.15 eV/Å. A learned potential proposes how the ions follow a strain or a field, and directions in which it slides are pinned. That can leave one cell's modulus a fifth too high. The moduli are Voigt's averages, an upper bound. Neighbours are counted within 1.32 times the cation's usual distance to its three nearest anions, and their means are over the cations. The mean bond length averages each kind of bond's median. The formation energy is from the elements' crystals and molecules, whose runs had their own cutoff and k-meshes, with no correction. The electrons' responses are plain r²SCAN's. The spectrum is of independent electrons on a finer mesh, with the empty bands raised by HSE06's shift. Tauc's line is fitted where α is 30,000 to 200,000 per cm, and no gap is given where it ends well below the cells' lowest transitions. The index is at 633 nm, from ε∞ in a finite field, with that spectrum's dispersion.", "check_against_measurements": {"summary": "Against measurements on dense films and bulk glasses of oxides and oxynitrides, this method's mean error, and its root-mean-square error in a change, were: density 1% low and 5% (45 cases); Young's modulus 18% low and 21% (29 cases); index 1% high and 3% (34 cases); dielectric constant κ 3% low and 37% (76 cases); Tauc gap 13% low and 23% (31 cases, and 1 with no value). Over amorphous materials of all sorts, they were 1% high and 2% for 50 bond lengths, and 1% high and 13% for 53 coordination numbers. No formation energy or thermal conductivity was compared.", "properties": {"density": {"bar": "met", "least_change_taken_as_resolved": "12%"}, "Young's modulus": {"bar": "missed, with an error in a change of 21% (23% among films), against a bar of 11% and 64% for predicting no change", "least_change_taken_as_resolved": "26%"}, "refractive index": {"bar": "missed, with an error in a change of 4.1% among films, against a bar of 3.5% and 19% for predicting no change", "least_change_taken_as_resolved": "7%"}, "dielectric constant κ": {"bar": "missed, with an error in a change of 37% (45% among films), against a bar of 15% and 90% for predicting no change", "least_change_taken_as_resolved": "45%"}, "Tauc gap": {"bar": "missed, with an error in a change of 23%, against a bar of 9% and 39% for predicting no change", "least_change_taken_as_resolved": "26%"}, "mean bond length": {"bar": "missed, with an error in a change of 2.7% among films, against a bar of 2% and 22% for predicting no change", "least_change_taken_as_resolved": "4%"}, "mean coordination number": {"bar": "missed, with an error in a change of 13% (15% among films), against a bar of 10% and 69% for predicting no change", "least_change_taken_as_resolved": "17%"}}}, "caution": "Some of these results are doubtful; see the notes after them.", "atoms_in_the_cell": {"Al": 27, "B": 16, "N": 25, "O": 27}, "density_g_per_cm3": 2.758, "youngs_modulus_gpa": 170.795, "mean_coordination": 3.86, "mean_bond_length_angstrom": 1.738, "formation_energy_ev_per_atom": -2.046, "static_dielectric_constant": 7.539, "refractive_index": 1.82, "tauc_gap_ev": 4.538, "bulk_modulus_gpa": 135.081, "shear_modulus_gpa": 66.237, "electronic_dielectric_constant": 3.233, "hse06_gap_between_levels_at_gamma_ev": 4.146, "failures": [], "structure_from_the_learned_potential": {"cubic_cell_side_angstrom": 10.054, "positions_angstrom": {"Al": [[5.007, 6.0, 9.886], [0.728, 5.878, 8.934], [7.44, 6.164, 2.958], [0.121, 0.087, 4.991], [1.314, 2.551, 9.951], [3.158, 7.847, 9.04], [9.803, 4.775, 1.517], [1.127, 0.045, 7.561], [4.551, 8.64, 4.705], [3.819, 9.313, 1.633], [7.583, 7.036, 5.466], [3.595, 3.389, 5.386], [6.55, 4.292, 5.615], [8.103, 6.722, 0.116], [8.917, 4.173, 8.632], [1.884, 7.141, 1.359], [5.124, 4.4, 3.004], [4.098, 4.454, 7.824], [0.273, 5.721, 3.806], [5.05, 6.832, 6.657], [1.318, 0.276, 2.119], [1.893, 7.593, 6.162], [4.103, 1.015, 9.2], [8.095, 3.301, 3.547], [8.853, 1.245, 1.337], [5.484, 1.764, 7.071], [1.047, 2.688, 7.005]], "B": [[2.322, 0.96, 4.812], [8.909, 9.458, 9.331], [6.939, 0.672, 9.158], [3.368, 9.893, 6.798], [7.709, 1.383, 5.46], [3.479, 2.058, 2.8], [6.692, 9.415, 6.81], [6.424, 8.289, 9.019], [9.302, 8.709, 6.852], [8.587, 8.736, 1.65], [6.156, 3.181, 9.387], [1.767, 5.201, 6.307], [4.12, 6.566, 1.994], [6.329, 8.323, 2.976], [4.094, 3.239, 0.624], [3.164, 6.064, 4.414]], "N": [[4.937, 4.043, 9.699], [8.202, 0.603, 9.803], [3.659, 7.135, 5.37], [0.413, 4.162, 9.878], [5.077, 9.003, 2.938], [6.781, 0.757, 6.321], [3.734, 7.075, 0.747], [6.571, 9.466, 8.392], [4.133, 6.292, 8.204], [7.467, 8.062, 2.119], [3.13, 2.085, 4.195], [6.612, 5.896, 6.432], [0.601, 6.227, 2.102], [9.599, 9.286, 8.119], [0.277, 8.543, 5.871], [1.296, 1.189, 5.985], [6.758, 4.545, 3.734], [2.446, 3.987, 6.773], [2.583, 8.857, 7.496], [5.908, 1.739, 9.142], [3.92, 0.95, 7.427], [4.187, 3.134, 2.03], [6.44, 7.117, 9.589], [1.707, 5.763, 4.962], [5.111, 3.466, 6.528]], "O": [[7.671, 2.784, 5.263], [9.669, 4.074, 3.206], [5.304, 5.835, 1.955], [3.332, 9.876, 5.337], [1.161, 1.618, 8.495], [7.345, 3.727, 9.153], [3.198, 6.585, 3.008], [8.632, 0.741, 4.702], [7.945, 8.517, 6.445], [7.873, 2.297, 2.182], [9.393, 9.743, 2.141], [3.116, 0.933, 2.036], [0.578, 1.621, 1.201], [9.652, 3.617, 7.189], [8.122, 5.488, 1.378], [1.412, 0.284, 3.835], [6.419, 7.428, 4.098], [2.064, 8.841, 1.7], [5.57, 8.612, 6.29], [3.152, 2.432, 9.959], [1.54, 7.226, 9.616], [1.302, 6.107, 7.255], [8.752, 6.399, 4.298], [3.926, 9.486, 9.905], [9.011, 5.996, 8.828], [3.98, 4.803, 4.347], [8.958, 8.373, 0.257]]}}, "structure_relaxed_by_dft": {"cubic_cell_side_angstrom": 10.046, "positions_angstrom": {"Al": [[5.0, 5.993, 9.881], [0.731, 5.88, 8.923], [7.398, 6.17, 2.932], [0.132, 0.075, 4.984], [1.314, 2.549, 9.943], [3.157, 7.837, 9.033], [9.79, 4.769, 1.511], [1.128, 0.033, 7.56], [4.564, 8.615, 4.703], [3.808, 9.341, 1.638], [7.576, 7.039, 5.45], [3.593, 3.392, 5.383], [6.541, 4.296, 5.619], [8.108, 6.7, 0.074], [8.914, 4.163, 8.601], [1.888, 7.134, 1.363], [5.122, 4.408, 3.002], [4.078, 4.444, 7.823], [0.256, 5.722, 3.801], [5.047, 6.822, 6.66], [1.302, 0.274, 2.117], [1.895, 7.577, 6.158], [4.105, 1.007, 9.193], [8.077, 3.291, 3.544], [8.848, 1.255, 1.339], [5.476, 1.766, 7.064], [1.049, 2.666, 6.993]], "B": [[2.339, 0.938, 4.814], [8.898, 9.445, 9.324], [6.95, 0.679, 9.154], [3.378, 9.874, 6.794], [7.701, 1.379, 5.463], [3.476, 2.066, 2.806], [6.694, 9.398, 6.813], [6.433, 8.283, 9.029], [9.297, 8.692, 6.848], [8.578, 8.725, 1.652], [6.156, 3.181, 9.38], [1.741, 5.187, 6.296], [4.132, 6.585, 1.997], [6.322, 8.348, 2.984], [4.093, 3.237, 0.627], [3.156, 6.065, 4.408]], "N": [[4.933, 4.042, 9.702], [8.214, 0.614, 9.791], [3.653, 7.118, 5.372], [0.417, 4.166, 9.863], [5.062, 9.009, 2.926], [6.773, 0.754, 6.321], [3.719, 7.043, 0.74], [6.602, 9.453, 8.396], [4.123, 6.28, 8.201], [7.459, 8.082, 2.147], [3.135, 2.083, 4.201], [6.613, 5.899, 6.429], [0.604, 6.215, 2.096], [9.589, 9.268, 8.113], [0.282, 8.522, 5.861], [1.317, 1.166, 5.987], [6.751, 4.549, 3.738], [2.436, 3.98, 6.764], [2.585, 8.843, 7.493], [5.906, 1.739, 9.137], [3.919, 0.943, 7.421], [4.185, 3.141, 2.032], [6.432, 7.103, 9.583], [1.696, 5.752, 4.953], [5.103, 3.469, 6.529]], "O": [[7.643, 2.782, 5.255], [9.648, 4.068, 3.204], [5.332, 5.857, 1.969], [3.342, 9.857, 5.324], [1.138, 1.606, 8.495], [7.345, 3.729, 9.138], [3.193, 6.596, 3.005], [8.642, 0.752, 4.711], [7.933, 8.513, 6.432], [7.842, 2.292, 2.177], [9.397, 9.74, 2.127], [3.104, 0.946, 2.036], [0.58, 1.634, 1.208], [9.648, 3.598, 7.162], [8.115, 5.497, 1.363], [1.416, 0.275, 3.827], [6.385, 7.449, 4.116], [2.065, 8.839, 1.685], [5.545, 8.605, 6.314], [3.149, 2.43, 9.942], [1.536, 7.225, 9.611], [1.296, 6.103, 7.248], [8.725, 6.406, 4.267], [3.94, 9.468, 9.902], [9.011, 5.984, 8.786], [3.974, 4.795, 4.336], [8.94, 8.349, 0.26]]}}, "notes_on_the_results": {"known_limit": "Over the 6 cells of amorphous Al₆₂B₃₈ oxynitride with 49% N, 6 of the 100 B atoms have only two neighbours. The learned potential's fast quench often leaves such atoms, so boron's coordination here, and the properties that depend on it, needn't be a real glass's."}, "run_times": ["melt and quench on the learned potential PET-MAD-S 1.6 (with VASP's single points, to correct its pressure), 6 runs (95 to 99 atoms): 6,645 to 11,014 s each on 4 vCPUs (AMD EPYC).", "r²SCAN+rVV10 relaxation in VASP, 6 runs (95 to 99 atoms): 226 to 645 s each on 16 vCPUs (AMD EPYC).", "r²SCAN response to a field in VASP, 4 runs (95 to 99 atoms): 375 to 657 s each on 16 vCPUs (AMD EPYC, Intel Xeon).", "r²SCAN+rVV10 force constants in VASP, 4 runs (95 to 99 atoms): 307 to 679 s each on 16 vCPUs (AMD EPYC, Intel Xeon).", "r²SCAN+rVV10 elastic constants in VASP, 6 runs (95 to 99 atoms): 577 to 1,177 s each on 16 vCPUs (AMD EPYC, Intel Xeon).", "HSE06 levels in VASP, 4 runs (95 to 99 atoms): 73 to 100 s each on 16 vCPUs (AMD EPYC, Intel Xeon).", "r²SCAN optical spectrum in VASP, 4 runs (95 to 99 atoms): 339 to 390 s each on 16 vCPUs (AMD EPYC, Intel Xeon)."]}